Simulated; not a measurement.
{"formula": "Ag2SnTe3", "space_group": "Cmc2_1", "property": "Seebeck coefficient against doping and temperature", "of": {"carriers": "electrons"}, "method": {"name": "Boltzmann equation at a constant relaxation time, on r²SCAN's bands with spin–orbit coupling and without rVV10", "program": "The DFT code and BoltzTraP2 26.3.1", "known_error": "In our tests on six undoped semimetals at 300 K, it had the wrong sign in four, and missed the measured coefficients by 9 to 177 μV/K. In later tests with the DFT code on ScAs and WSi₂, whose bands overlap by over 1 eV, it had the right signs, and missed their small coefficients by up to 7 μV/K. In our tests on 18 doped crystals with gaps under 1 eV in r²SCAN, it missed 76 measured coefficients by 24 μV/K in the median, and nine in ten by under 100."}, "notes": ["BoltzTraP2 interpolated the bands from 155 k-points that symmetry leaves distinct, and misses further points near the edges by about 3 meV.", "The undoped values hang on the gap, and the coefficient above all on the assumption that electrons and holes have the same relaxation time.", "Each mass is that of one parabolic band with as many electrons and the same conductivity or Seebeck coefficient. Those are of the electrons alone, and count the undoped crystal's own among them.", "The values without an axis are for grains of all orientations side by side.", "While one sign of carrier conducts, the coefficient depends on how the relaxation time changes with energy, and not on its length. The second set of values has scattering in proportion to the density of states, which in doped crystals missed measurements by more, nearly always falling short, and sometimes had the wrong sign.", "Doping only moves the Fermi level in the static crystal's bands, which is crude at 10²¹ per cm³. Phonon drag and polarons are left out, and whether the crystal can be so doped or so heated isn't calculated.", "The remaining notes are on the crystal's structure and ground state.", "The ground state's two gaps alone don't show whether spin–orbit coupling has inverted the bands.", "r²SCAN+rVV10 puts Cu's and Ag's filled d levels too high, so such a compound's gap is typically 0.6 to 1.1 eV too narrow, and can close.", "With spin–orbit coupling a gap in r²SCAN+rVV10 is usually too narrow, unless the bands are inverted, so it needn't be nearer the real one than the gap without."], "caution": "Some of these results are doubtful; see the notes after them.", "values": {"net_doping_per_cm3": [1e+18, 1e+19, 1e+20, 1e+21], "seebeck_coefficient_microvolt_per_K": {"300 K": [-136, -89, -100, -37], "600 K": [-118, -185, -165, -67], "900 K": [-50, -91, -193, -92]}, "seebeck_coefficient_with_scattering_by_density_of_states_microvolt_per_K": {"300 K": [-75, 24, 91, 28], "600 K": [-90, -40, 70, 73], "900 K": [-80, -69, 8, 102]}, "seebeck_coefficient_by_axis_microvolt_per_K": {"a": {"300 K": [-147, -95, -102, -42], "600 K": [-180, -210, -171, -72], "900 K": [-155, -181, -212, -95]}, "b": {"300 K": [-134, -90, -103, -45], "600 K": [-96, -184, -173, -74], "900 K": [-22, -67, -196, -97]}, "c": {"300 K": [-131, -84, -96, -25], "600 K": [-100, -171, -155, -56], "900 K": [-18, -60, -177, -84]}}, "conductivity_over_relaxation_time_1e18_per_ohm_m_s": {"300 K": [0.4, 1.9, 7.2, 31], "600 K": [0.77, 1.3, 5.7, 26], "900 K": [1.9, 2.0, 4.3, 21]}, "conductivity_over_relaxation_time_by_axis_1e18_per_ohm_m_s": {"a": {"300 K": [0.29, 1.5, 6.1, 27], "600 K": [0.55, 1.0, 4.8, 23], "900 K": [1.3, 1.4, 3.6, 19]}, "b": {"300 K": [0.34, 1.6, 6.4, 31], "600 K": [0.7, 1.1, 5.1, 26], "900 K": [1.9, 1.9, 4.0, 21]}, "c": {"300 K": [0.56, 2.5, 9.1, 35], "600 K": [1.1, 1.7, 7.1, 29], "900 K": [2.6, 2.6, 5.3, 24]}}, "undoped_seebeck_coefficient_microvolt_per_K": {"300 K": -135, "600 K": -99, "900 K": -46}, "undoped_seebeck_coefficient_with_scattering_by_density_of_states_microvolt_per_K": {"300 K": -161, "600 K": -97, "900 K": -81}, "undoped_seebeck_coefficient_by_axis_microvolt_per_K": {"a": {"300 K": -179, "600 K": -168, "900 K": -152}, "b": {"300 K": -120, "600 K": -74, "900 K": -17}, "c": {"300 K": -124, "600 K": -81, "900 K": -13}}, "undoped_conductivity_over_relaxation_time_1e18_per_ohm_m_s": {"300 K": 0.15, "600 K": 0.73, "900 K": 1.9}, "undoped_conductivity_over_relaxation_time_by_axis_1e18_per_ohm_m_s": {"a": {"300 K": 0.099, "600 K": 0.52, "900 K": 1.3}, "b": {"300 K": 0.13, "600 K": 0.67, "900 K": 1.9}, "c": {"300 K": 0.22, "600 K": 1.0, "900 K": 2.5}}, "undoped_carriers_of_each_sign_per_cm3": {"300 K": 3.1e+17, "600 K": 4.2e+18, "900 K": 2.2e+19}, "fermi_level_above_the_conduction_band_bottom_eV": {"300 K": [0.05, 0.17, 0.27, 0.43], "600 K": [0.03, 0.09, 0.22, 0.4], "900 K": [0.02, 0.04, 0.15, 0.37]}, "conductivity_mass_in_electron_masses": {"300 K": [0.076, 0.15, 0.39, 0.91], "600 K": [0.21, 0.26, 0.5, 1.1], "900 K": [0.55, 0.56, 0.71, 1.3]}, "seebeck_mass_in_electron_masses": {"300 K": [0.059, 0.15, 0.77, 1.2], "600 K": [0.21, 0.28, 0.76, 1.1], "900 K": [0.59, 0.61, 0.83, 1.1]}, "highest_power_factor_over_relaxation_time_1e10_W_per_m_K2_s": {"300 K": 8.0, "600 K": 19, "900 K": 24}, "doping_at_that_power_factor_per_cm3": {"300 K": 2e+20, "600 K": 3e+20, "900 K": 4e+20}, "seebeck_coefficient_at_that_power_factor_microvolt_per_K": {"300 K": -84, "600 K": -126, "900 K": -146}, "with_a_coefficient_of_at_least_100_microvolt_per_K": {"highest_power_factor_over_relaxation_time_1e10_W_per_m_K2_s": {"300 K": 7.2}, "doping_at_that_power_factor_per_cm3": {"300 K": 1e+20}, "seebeck_coefficient_at_that_power_factor_microvolt_per_K": {"300 K": -101}}, "gap_of_these_bands_eV": 0.08}, "structure": {"cell": {"a": 13.549, "b": 7.816, "c": 7.472}, "sites": [["Ag", "8b", 0.1654, 0.1611, 0], ["Sn", "4a", 0, 0.3297, 0.4764], ["Te", "4a", 0, 0.3265, 0.8597], ["Te", "8b", 0.1693, 0.17, 0.369]], "relaxed_in": "r²SCAN+rVV10", "starting_structure": "a calculated one from the Open Quantum Materials Database"}, "ground_state": {"method": "r²SCAN+rVV10", "program": "dft", "energy_above_hull_meV_per_atom": 48, "magnetic_order": "none"}, "notes_on_the_results": {"notes": ["The undoped crystal's own electrons and holes change the coefficient by 10 μV/K or more up to 10¹⁹ per cm³ at 600 K and up to 10²⁰ at 900 K, and the second set's often at heavier doping and lower temperature too. Those values hang on the gap, and on giving electrons and holes the same relaxation time. r²SCAN usually makes a gap too narrow. HSE06 gives these bands a gap of 0.38 eV.", "The bands have a gap of 0.08 eV, against a gap of 0.26 eV without spin–orbit coupling. A narrow gap or an overlap can change much with the method, and these results with it.", "Within 0.3 eV of their bottom, the conduction bands have minima at Γ (one valley), at a point near k = (1, 0.33, 0.29) (4 valleys, in one spin–orbit branch, 0.22 eV higher) and at a point near k = (0, 0.63, 0.29) (4 valleys, in one spin–orbit branch, 0.25 eV higher). Here k is in the reciprocal axes of the conventional cell. Valleys with a barrier of under 15 meV between them count as one. Where the coupling parts the spins, a valley that is named for a point may lie beside it.", "The highest power factor is sought among the dopings of 10¹⁷ to 10²¹ per cm³ that give the coefficient the carriers' own sign, and leave the Fermi level within 0.5 eV of the gap. At 300 K its coefficient is under 100 μV/K in size, so the carriers' own conduction of heat would leave a poor thermoelectric.", "The remaining notes are on the crystal's structure and ground state.", "Another structure of this formula, one built by analogy in space group Cc, lies 9 meV per atom below the crystal."]}, "run_times": {"this_property": ["r²SCAN single point, 2 runs (12 atoms): 14 s (3×3×3 k-mesh) and 23 s (90 k-points) on 4 vCPUs (AMD EPYC).", "r²SCAN single point with band energies (12 atoms, 72 k-points, bands at 76 k-points): 23 s on 16 vCPUs (AMD EPYC).", "r²SCAN single point with band energies, 2 runs (12 atoms, 72 k-points, bands at 4 k-points): 22 to 23 s each on 4 vCPUs (AMD EPYC).", "r²SCAN+SOC single point with band energies, 4 runs (12 atoms, 60 k-points): from 38 s (bands at 24 k-points) to 71 s (bands at 99 k-points) on 16 vCPUs (AMD EPYC), summing to 3.5 min.", "BoltzTraP2, band interpolation and Boltzmann transport (12 atoms, 14 bands, 155 irreducible k-points): 6 s on 4 vCPUs (Intel Xeon).", "BoltzTraP2, band interpolation and search for valleys (12 atoms, 14 bands, 155 irreducible k-points): 5 s on 4 vCPUs (Intel Xeon).", "Together these used 69 vCPU-minutes."]}}